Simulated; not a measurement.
{"series": "P in place of B at the dislocations of BAs", "what_changes": "the dislocation", "about": "These values are gathered from the members' own records, and the series may have further members that aren't given here. A pair of members is compared in the methods that have both. The methods disagree on it if two put it in opposite orders, each by more than any stated margin, and it's otherwise too close to tell if one is within that margin. Signs are counted likewise. A percentage is null where the mean size is within the margin. Agreement between methods doesn't show that they're right.", "quantities": [{"quantity": "the binding energy at the best place found, with the Fermi level at mid-gap unless a note says otherwise, in eV (positive for attraction)", "methods_and_checks": ["Plane-wave PAW DFT, on periodic arrays of dislocations 1 to 4 nm apart. r²SCAN relaxed the structures, and the other methods are single points. This kind of calculation missed its small check against measurements. In Si, r²SCAN binds neutral O 44% and neutral B 90% more strongly than measured, and neutral Au 53% more weakly, though measurements average over sites. A weaker check of sites, mostly against images of nitride alloys, passed with 9 of 10: in eight cases in GaN, AlN and diamond (four from one experiment) r²SCAN puts the solute on the observed side of the core, as its size alone would, and in GaN it picks the dislocation that gathers more Al, but not the one that gathers more Mg. Binding energies in other hosts, and the charge levels, are unchecked."], "members": [{"member": "90° Shockley partial (As core; double period)", "note": "Its charge is −2 at the core and +2 in the perfect crystal. Its Fermi level is 15% of the way up the gap. The guest has left its site and is bonded to B, as when it changes places with a neighbour, both at the core and in the perfect crystal. Its record lists doubts."}, {"member": "90° Shockley partial (B core; double period)", "note": "Its charge is +2 at the core and +1 in the perfect crystal. The guest has left its site and is bonded to B, as when it changes places with a neighbour, both at the core and in the perfect crystal. In r²SCAN the clean cell would itself take up charge at that Fermi level, so the neutral line isn't the true reference there. Its record lists other doubts."}, {"member": "30° Shockley partial (As core)", "note": "Its charge is 0 at the core and +1 in the perfect crystal. The guest has left its site and is bonded to B, as when it changes places with a neighbour, both at the core and in the perfect crystal. In r²SCAN the clean cell would itself take up charge at that Fermi level, so the neutral line isn't the true reference there.", "r²SCAN": 1.7, "HSE06": 1.65, "dielectric-dependent r²SCAN hybrid": 1.71}, {"member": "30° Shockley partial (B core)", "note": "Its charge is +2 at the core and +1 in the perfect crystal. The guest has left its site and is bonded to B, as when it changes places with a neighbour, both at the core and in the perfect crystal. In r²SCAN the clean cell would itself take up charge at that Fermi level, so the neutral line isn't the true reference there. Its record lists other doubts.", "r²SCAN": 1.37, "HSE06": 1.55, "dielectric-dependent r²SCAN hybrid": 1.48}]}]}